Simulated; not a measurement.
{"formula": "V5Te4", "space_group": "C2/m", "property": "band gap", "method": {"name": "HSE06, without phonons or spin–orbit coupling", "program": "dft", "known_error": "In our tests on 44 magnetic insulators of 3d metals, HSE06 missed the measured gap, mostly an edge of absorption, by 0.7 eV on average, and was usually too wide."}, "notes": ["Whether the gap is direct is judged in the zone of the magnetic cell, which is twice as large as the crystal's primitive cell and folds its bands.", "Spin–orbit coupling, which is left out, may narrow or close this gap.", "In our tests on 257 tellurides, it took 0.2 eV off the gap in the median, and up to 0.6.", "HSE06 can open a false gap in a magnetic chalcogenide, pnictide or intermetallic compound of V, Cr, Fe, Co or Ni that is really a metal, or make a real gap far too wide: in one of our tests three times the measured one.", "HSE06 with spin–orbit coupling isn't set up here for magnets.", "The remaining notes are on the crystal's structure and ground state.", "r²SCAN can give a metal moments that are too large, or that the real one lacks, and can choose the wrong order.", "r²SCAN's large moments on V made several metals' volumes over 5% too large in our tests."], "caution": "The crystal's structure or ground state is in some doubt; see the notes after the results.", "values": {"band_gap_eV": 0.06, "gap_type": "indirect", "least_direct_gap_eV": 0.29, "band_gap_with_spin_orbit_eV": null}, "structure": {"cell": {"a": 13.619, "b": 4.086, "c": 9.483, "beta": 131.37}, "sites": [["V", "2a", 0, 0, 0], ["V", "4i", 0.3179, 0, 0.7072], ["V", "4i", 0.4165, 0, 0.0709], ["Te", "4i", 0.0662, 0, 0.3487], ["Te", "4i", 0.2642, 0, 0.1874]], "relaxed_in": "r²SCAN", "starting_structure": "a calculated one from the Materials Project"}, "ground_state": {"method": "r²SCAN", "program": "dft", "energy_above_hull_meV_per_atom": 8, "band_gap_eV": 0.0, "band_gap_with_spin_orbit_eV": 0.0, "magnetic_order": "antiferromagnetic"}, "notes_on_the_results": {"notes": ["The remaining notes are on the crystal's structure and ground state.", "The crystal's relaxation began in space group I4/m with 9 atoms in the primitive cell, and didn't keep that symmetry.", "The ground state's bands, in r²SCAN, touch or overlap only slightly, and that functional can close a real gap."]}, "run_times": {"this_property": ["HSE06 single point with band energies, 3 runs (18 atoms, 48 k-points, spin-polarised): from 8.9 min (bands at 5 k-points) to 29 min (bands at 2 k-points) on 32 vCPUs, summing to 51 min.", "PBEsol+U single point, 4 runs (18 atoms, 8 k-points, spin-polarised): 16 to 25 s each on 4 vCPUs (AMD EPYC), summing to 80 s.", "PBEsol+U search for the lowest filling of the orbitals (18 atoms, 8 k-points, spin-polarised, light settings): 17 s on 4 vCPUs (AMD EPYC).", "Together these used 27 vCPU-hours."]}}